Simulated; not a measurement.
{"formula": "Y3Mg3Pd2Ga", "space_group": "P-62m", "property": "orbital make-up of the electronic states", "method": {"name": "r²SCAN, with Löwdin's projections of the states", "program": "our DFT code", "known_error": "In our tests on 61 crystals, our DFT code and VASP agreed within 0.05 eV on a centre and 1 point on a share nine times in ten, but another choice of orbitals often changes a share by 10 to 60% of itself, and typically moves a centre by 0.1 eV, or by 0.3 for an early metal's d and 0.7 for a metal's p."}, "notes": ["Our DFT code projects the states on free atoms' orbitals, made orthogonal by Löwdin's method, and our own script averages over energy, so counts and shares are approximate.", "A shell's centre is the mean energy of the middle 80% of its filled states, over all its element's atoms, and its marks are the means around their 10% and 90% points. Its count includes its share of the bonds, so a formally empty shell has one too.", "Energies are from the Fermi level, and states are counted down to −12 eV, or −17 for Y 4d, Ga 4s and Ga 4p. A shell may have gaps between its marks, so its centre is a mean and needn't be a level. Weight in a distant band can pull a mark far out, and the centre too.", "Densities of states are of both spins, and are converged to about 5%, except beside narrow peaks and in dips. Those at the Fermi level are averaged over about 0.1 eV, so beside a steep edge they take in its tail.", "The rest of the states lies in shells that aren't named, such as most elements' outer s, or in no orbital, as between the atoms. Most metals' empty p shells aren't projected on, so their neighbours' counts and shares take in part of that weight.", "The d shell of Y is wide enough to take in part of the neighbours' states, so its weight in the filled states and at the Fermi level can be too high."], "structure": {"cell": {"a": 7.45, "c": 4.12}, "sites": [["Y", "3f", 0.4159, 0, 0], ["Mg", "3g", 0.7535, 0, 0.5], ["Pd", "2d", "1/3", "2/3", 0.5], ["Ga", "1a", 0, 0, 0]], "relaxed_in": "r²SCAN", "starting_structure": "a calculated one from the Open Quantum Materials Database"}, "values": {"filled_shells": {"Y 4d": {"electrons_per_atom": 2.1, "centre_eV": -1.87, "lower_mark_eV": -4.0, "upper_mark_eV": -0.2}, "Pd 4d": {"electrons_per_atom": 9.4, "centre_eV": -3.3, "lower_mark_eV": -3.8, "upper_mark_eV": -2.6}, "Ga 4s": {"electrons_per_atom": 1.5, "centre_eV": -6.57, "lower_mark_eV": -7.9, "upper_mark_eV": -2.8}, "Ga 4p": {"electrons_per_atom": 3.4, "centre_eV": -2.17, "lower_mark_eV": -4.5, "upper_mark_eV": -0.4}}, "states_at_the_fermi_level_per_eV_per_atom": 0.77, "mean_states_per_eV_per_atom_in_ranges_from_the_fermi_level": {"−1.5 to 0 eV": 0.49, "−0.3 to 0 eV": 0.8, "0 to 0.3 eV": 0.65, "0 to 1.5 eV": 0.63}, "shares_at_the_fermi_level_percent": {"Y 4d": 49, "Ga 4p": 12, "Pd 4d": 4, "the rest": 34}, "states_at_the_fermi_level_per_eV_per_atom_of_its_element": {"Y 4d": 1.14, "Pd 4d": 0.15, "Ga 4s": 0.026, "Ga 4p": 0.84}}, "ground_state": {"method": "r²SCAN", "program": "our DFT code", "energy_above_hull_meV_per_atom": 60, "magnetic_order": "none"}, "repeats": [{"of": "the analysis of the shells", "report": ["Our own script projected VASP's r²SCAN states of our DFT code's structure on free atoms' orbitals, made orthogonal by Löwdin's method, so counts and shares are approximate.", "Filled states per atom, of the shells that this analysis covers, with their centre, and in brackets their mean energies around the 10% and the 90% mark: Y 4d, 2.1 electrons at −1.88 eV (−3.98 to −0.17); Pd 4d, 9.4 electrons at −3.30 eV (−3.76 to −2.61); Ga 4s, 1.5 electrons at −6.55 eV (−7.90 to −2.81); Ga 4p, 3.3 electrons at −2.15 eV (−4.50 to −0.42).", "Energies are from the Fermi level, and states are counted down to −12 eV, or −17 for Y 4d, Ga 4s and Ga 4p. A shell may have gaps between its marks, and a little weight in a distant band can pull either one far out. The d shell of Y is wide enough to take in part of its neighbours' states, so its count can be too high."]}, {"of": "the analysis of the Fermi level", "report": ["Our own script projected VASP's r²SCAN states of our DFT code's structure on free atoms' orbitals, made orthogonal by Löwdin's method, so counts and shares are approximate.", "States at the Fermi level, per eV and per atom of each element: Y 4d 1.117, Pd 4d 0.153, Ga 4s 0.026 and Ga 4p 0.820. So the states there are 49% Y 4d, 5% Pd 4d, 12% Ga 4p and 34% in other orbitals. The d shell of Y is wide enough to take in part of its neighbours' states, so its share can be too high.", "All the states, of both spins, per eV and atom: 0.753 at the Fermi level. Below it they average 0.807 over 0.3 eV and 0.489 over 1.5 eV, and above it 0.651 and 0.628.", "Within 1.5 eV of the Fermi level, and averaged over about 0.1 eV, that density is highest (0.91) at +1.15 eV. It is lowest (0.19) at the lower end of that range."]}], "notes_on_the_results": {"notes": ["Within 1.5 eV of the Fermi level the density of states, per eV and atom and averaged over about 0.1 eV, is highest (0.91) at +1.15 eV. Within 1.5 eV of the Fermi level it is lowest (0.19) at the lower end of that range."]}, "run_times": {"this_property": ["Our DFT code, r²SCAN single point with density of states (9 atoms, 324 k-points, 1,600-point k-mesh for the density of states): 21 s on 16 vCPUs (AMD EPYC)."]}}